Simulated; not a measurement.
{"formula": "FeAl3Si2", "space_group": "Pbcn", "property": "dilute substitutional solute", "of": {"solute": "P"}, "method": {"name": "r²SCAN supercell, relaxed in a fixed cell and corrected for its strain", "program": "dft", "known_error": "In pure non-magnetic metals, plain r²SCAN missed 22 measured heats of solution by 0.13 eV on average and up to 0.5, 32 changes of volume by 0.6 Å³ and up to 3.8, with transition metals' the worst, and 18 bindings with a vacancy by 0.07 eV and up to 0.2, and all three heats at saturation were 0.3 to 0.7 eV too high; no compound was checked."}, "notes": ["One atom of P took the place of one of Si or Al or Fe in a supercell of 96 atoms that repeats every 12.0 Å, and the atoms were relaxed in the fixed cell. Each of four unlike sites was calculated.", "An element's sites are numbered in the order in which the structure lists them.", "The remaining notes are on the crystal's structure and ground state.", "r²SCAN puts the magnetic metals Cr, Fe and Co too low in energy beside many of their compounds, so one that has been made can seem unstable, most of all where that element is among its competing phases."], "values": {"replaces": "Si", "heat_of_solution_from_its_element_eV": -0.3, "chemical_potential_of_the_replaced_atom_for_that_heat_from_its_element_eV": 0.0, "heat_of_solution_at_saturation_eV": 1.14, "change_of_volume_Å3_per_solute_atom": -1.2}, "structure": {"cell": {"a": 6.022, "b": 6.025, "c": 9.408}, "sites": [["Fe", "4c", 0, 0.0118, 0.25], ["Al", "4a", 0, 0, 0], ["Al", "8d", 0.1397, 0.3675, 0.1366], ["Si", "8d", 0.1636, 0.3275, 0.8451]], "relaxed_in": "r²SCAN", "starting_structure": "a calculated one from the Materials Project"}, "ground_state": {"method": "r²SCAN", "program": "dft", "energy_above_hull_meV_per_atom": 16, "magnetic_order": "none"}, "notes_on_the_results": {"notes": ["Its heat of solution on Si is −0.30 eV, counted from black P (space group Cmce; measured enthalpies usually start from red P or else from white P, which lies higher), so dissolving it gives off heat. That is for the growth of the host that favours the solute most, with a chemical potential, counted from the element at 0 K, of 0.00 eV for Si, in equilibrium with elemental Si. The heat would be 0.33 eV on Al2, 0.73 eV on Al1 and 2.85 eV on Fe, in the growth that favours each. So those differences needn't be site preferences. The P prefers the site of Si to that of Al2 by 0.67 eV where the host is grown poorest in Si or Fe, and the site of Si to that of Al2 by 0.63 eV where it is poorest in Al. At saturation the heat on Si is 1.14 eV, with chemical potentials, counted from the elements at 0 K, of −1.45 eV for P and 0.00 eV for Si, in equilibrium with elemental Si, solid Fe₃Al₉Si (structure by analogy), solid AlP from the Materials Project and solid FeSi₂ from the Materials Project. That heat depends on how stable solid Fe₃Al₉Si really is, for which only a predicted structure was used. The higher the heat at saturation, the less dissolves.", "With the P on Si, relaxing moves the nearest atoms: 2 Fe by 0.05 Å inwards; 6 Al by under 0.01 Å on average; 1 Si by 0.08 Å outwards. The P ends 0.09 Å off the site, and as nearest neighbours has 2 Fe at 2.41 to 2.44 Å, 6 Al at 2.50 to 2.74 Å and 1 Si at 2.78 Å. By the cell's stress and the host's bulk modulus, each atom of P would shrink the crystal by 1.2 Å³, or 8% of a mean atom's volume. This state has no moments, and no run started with one on the solute.", "On Al2 the P would change the volume by −1.9 Å³, and has 2 Fe at 2.36 Å, 5 Si at 2.50 to 3.23 Å and 3 Al at 2.57 to 2.73 Å. On Al1 it would change the volume by −2.6 Å³, and has 2 Fe at 2.25 Å, 4 Al at 2.44 to 2.88 Å and 4 Si at 2.47 to 3.00 Å. On Fe it would change the volume by +13.7 Å³, and has 6 Al at 2.43 to 2.99 Å and 4 Si at 2.47 to 3.17 Å.", "No site between the atoms was calculated. Each cell was relaxed again after the P had been pushed 0.3 Å off its place, so that no symmetry could hold it. That lowered the cell's energy by 0.05 eV for the lone P on Al1, and the results above are for that form. A lower form may still have been missed. Zero-point motion and the entropy of vibrations are left out."]}, "run_times": {"this_property": ["Choice of a supercell: 2 s on 16 vCPUs (AMD EPYC).", "r²SCAN single point (24 atoms, 500 k-points): 16 s on 16 vCPUs (AMD EPYC).", "r²SCAN single point, 12 runs: from 13 s (24 atoms, 500 k-points) to 4.6 min (96 atoms, 5×5×5 k-mesh) on 16 vCPUs (AMD EPYC), summing to 26 min.", "r²SCAN relaxation in a fixed cell, 13 runs (96 atoms, 16 k-points): from 36 s (5 steps) to 98 s (7 steps) on 16 vCPUs (AMD EPYC), summing to 13 min.", "Together these used 11 vCPU-hours.", "Its runs, timed or not, include those on the perfect crystal, but not any shared ones behind its elements' energies and its competing phases."]}}